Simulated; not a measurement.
{"formula": "TaNb6Al", "space_group": "Cmmm", "property": "relaxed structure and formation energy", "method": {"name": "r²SCAN", "program": "dft", "known_error": "On alloys and other crystals with few anions or none in our tests, it missed measured formation enthalpies by 0.05 eV per atom and volumes by 1.5% on average. Its competing phases and elements may have used any of our builds. Put on one zero, their energies agreed within 0.13 meV per atom in nine of ten, but about one magnetic run in fifty ended in another state."}, "notes": ["A learned potential took the relaxation's first steps, and DFT finished it. No distortion of lower symmetry was looked for, except any that an order of spins or orbitals brings, so the crystal may be unstable against one.", "The values with spin–orbit coupling rest on a further run, with no atom moved. All the others leave it out.", "The hull is built from a list of measured and predicted phases of these elements, in the same method. Most of those were relaxed by a learned potential and then loosely by DFT, which in a few left the potential's cell as it was.", "In our tests the cohesive energies of 22 transition metals missed by 0.4 eV per atom on average, and a compound carries its elements' errors in proportion.", "The states at the Fermi level are averaged over about 0.1 eV.", "A label such as Nb1 counts that element's sites, in the structure's order.", "The formation energy is relative to bcc Ta, bcc Nb and fcc Al."], "values": {"formation_energy_eV_per_atom": -0.087, "energy_above_hull_meV_per_atom": 46, "cohesive_energy_eV_per_atom": 6.36, "band_gap_eV": 0.0, "states_at_fermi_level_per_eV_per_atom": 1.08, "unenhanced_sommerfeld_coefficient_mJ_per_K2_per_mol_of_atoms": 2.55, "density_g_per_cm3": 8.97, "volume_Å3_per_atom": 17.72, "magnetic_order": "none", "formation_energy_with_spin_orbit_eV_per_atom": -0.088, "band_gap_with_spin_orbit_eV": 0.0, "states_at_fermi_level_with_spin_orbit_per_eV_per_atom": 1.08, "dimensions_of_bonding": 3, "is_polar": false, "nearest_neighbours_Å": {"Ta–Nb": 2.8, "Nb–Nb": 2.84, "Nb–Al": 2.85}, "neighbours": {"Ta": "12 Nb (4 at 2.80, 4 at 2.85 and 4 at 3.33 Å) and 2 Al at 3.30 Å", "Nb1": "10 Nb (4 at 2.84, 4 at 3.28 and 2 at 3.30 Å), 2 Ta at 2.85 Å and 2 Al at 2.85 Å", "Nb2": "2 Ta at 2.80 Å, 10 Nb at 2.84 to 3.46 Å and 2 Al at 2.89 Å", "Nb3": "10 Nb (6 at 2.84, 2 at 2.86 and 2 at 3.31 Å), 2 Al at 3.23 Å and 2 Ta at 3.33 Å", "Al": "12 Nb (4 at 2.85, 4 at 2.89 and 4 at 3.23 Å) and 2 Ta at 3.30 Å"}, "lowest_mixture_of_other_formulas": [{"formula": "Ta3Nb13", "space_group": "Amm2", "share_of_atoms": 0.614, "formation_energy_eV_per_atom": -0.003, "structure_is_from": "Alexandria"}, {"formula": "Nb2Al", "space_group": "P4_2/mnm", "share_of_atoms": 0.368, "formation_energy_eV_per_atom": -0.349, "structure_is_from": "the Materials Project"}, {"formula": "Ta9Nb5Al2", "space_group": "P1", "share_of_atoms": 0.018, "formation_energy_eV_per_atom": -0.139, "structure_is_from": "our own calculations"}], "energy_above_that_mixture_meV_per_atom": 45}, "structure": {"cell": {"a": 6.607, "b": 9.279, "c": 4.624}, "sites": [["Ta", "2a", 0, 0, 0], ["Nb", "4e", 0.25, 0.25, 0], ["Nb", "4h", 0.2385, 0, 0.5], ["Nb", "4j", 0, 0.2576, 0.5], ["Al", "2b", 0.5, 0, 0]], "relaxed_in": "r²SCAN", "before_relaxation": {"source": "a calculated one from the Alexandria database", "space_group": "Cmmm", "cell": {"a": 6.622, "b": 9.326, "c": 4.651}, "sites": [["Ta", "2a", 0, 0, 0], ["Nb", "4e", 0.25, 0.25, 0], ["Nb", "4h", 0.2382, 0, 0.5], ["Nb", "4j", 0, 0.2571, 0.5], ["Al", "2b", 0.5, 0, 0]]}}, "notes_on_the_results": {"notes": ["The crystal lies 46 meV per atom above another structure of this formula, one from Alexandria in space group Pm-3. That structure has a formation energy of −0.133 eV per atom and 17.9 Å³ per atom, and is listed with 8 atoms in its primitive cell. On its own mesh of k-points, that structure's gap is zero in r²SCAN.", "No lower state came from starting with parallel or opposed spins."]}, "run_times": {"relaxation_and_ground_state": ["The learned potential PET-MAD, first guess at the structure, which DFT may not use (8 atoms): 18 s on 4 vCPUs (AMD EPYC).", "r²SCAN single point, 13 runs (8 atoms): from 10 s (216 k-points, light settings) to 52 s (216 k-points, spin-polarised, light settings) on 4 vCPUs (Intel Xeon), summing to 5.4 min.", "r²SCAN relaxation (8 atoms, 256 k-points, 6 steps): 9 s on 16 vCPUs (Intel Xeon).", "r²SCAN single point with band energies (8 atoms, 288 k-points, bands at 260 k-points): 14 s on 16 vCPUs (Intel Xeon).", "r²SCAN single point with density of states (8 atoms, 175 k-points, 1,400-point k-mesh for the density of states): 6 s on 16 vCPUs (Intel Xeon).", "r²SCAN+SOC single point with density of states (8 atoms, 175 k-points, 1,400-point k-mesh for the density of states): 41 s on 16 vCPUs (Intel Xeon).", "Together these used 42 vCPU-minutes."]}}